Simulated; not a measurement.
{"formula": "CoNiSi", "space_group": "Pnma", "property": "magnetic ground state among collinear orders", "method": {"name": "r²SCAN", "program": "dft", "known_error": "On metals of V to Ni other than oxides and halides in our tests, it told rightly whether a magnet has a net moment or is an antiferromagnet in 82 of 96, made strong magnets' net moments 14% too large on average, and gave moments to 13 of 22 that have no magnetic order. Its competing phases and elements may have used any of our builds. Put on one zero, their energies agreed within 0.13 meV per atom in nine of ten, but about one magnetic run in fifty ended in another state."}, "notes": ["The moments are spins alone, and a site's is that within a sphere whose radius is about 0.4 of its atom's shortest bond.", "Moments that are too large can reverse the polarisation's sign, as they do in iron.", "A crystal with this formula and space group has been made, but this one began from another, predicted structure, and needn't have the same arrangement of atoms.", "r²SCAN puts the magnetic metals Cr, Fe and Co too low in energy beside many of their compounds, so one that has been made can seem unstable, most of all where that element is among its competing phases.", "In our tests r²SCAN made most magnetic metals' net moments too large, a few by over half. A weak moment can be several times too large, and even a large one may not be real."], "caution": "Some of these results are doubtful; see the notes after them.", "values": {"magnetic_order": "ferromagnetic", "kind_of_order_is_decided_in_this_method": true, "net_moment_μB_per_formula_unit": 0.63, "magnetisation_T": 0.23, "site_moments_μB": {"Co": 0.56, "Ni": 0.17}, "spin_polarisation_at_fermi_level_percent": -37, "list_of_orders": [{"order": "parallel spins", "energy_meV_per_magnetic_atom": 0}, {"order": "spins opposed in none of the Co–Co pairs at 2.67 Å, half at 3.56 Å and half at 5.04 Å", "energy_meV_per_magnetic_atom": 7.9}, {"order": "spins opposed in half of the Co–Co pairs at 2.67 Å, all at 3.56 Å and none at 5.04 Å (0.7 μB on Co)", "energy_meV_per_magnetic_atom": 8.9}, {"order": "spins opposed in half of the Co–Co pairs at 2.67 Å, all at 3.56 Å and all at 5.04 Å", "energy_meV_per_magnetic_atom": 12.4}, {"order": "spins opposed in all of the Co–Co pairs at 2.67 Å, none at 3.56 Å and none at 5.04 Å (0.2 μB on Co)", "energy_meV_per_magnetic_atom": 29}]}, "structure": {"cell": {"a": 4.869, "b": 3.697, "c": 7}, "sites": [["Co", "4c", 0.1749, 0.25, 0.0649], ["Ni", "4c", 0.0384, 0.25, 0.7142], ["Si", "4c", 0.2097, 0.25, 0.3928]], "relaxed_in": "r²SCAN", "starting_structure": "a calculated one from the Alexandria database"}, "ground_state": {"method": "r²SCAN", "program": "dft", "energy_above_hull_meV_per_atom": 16}, "notes_on_the_results": {"notes": ["By their coarse meshes of k-points, the list's energies can be several meV off.", "The polarisation is averaged over about 0.1 eV, and is negative since it favours the minority spin.", "Another structure of this formula, one from the Materials Project in space group Pnma too but with its atoms arranged differently, lies 10 meV per atom below the crystal.", "This is the lowest state found from 13 collinear starts. The list's distances and energies, per Co, are from rougher runs with fewer k-points, on the structure relaxed from parallel spins. With the two compared states relaxed and with the full k-points, the best other state (spins opposed in half of the pairs at 2.67 Å, all at 3.56 Å and none at 5.04 Å) lies 6.8 meV per Co higher. The list leaves out further states, from +16.2 up."]}}